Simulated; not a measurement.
{"formula": "BaGeSiS4", "space_group": "P2_1/m", "property": "relaxed structure and formation energy", "method": {"name": "r²SCAN+rVV10", "program": "dft", "known_error": "On compounds with a large volume per atom in our tests, it missed measured formation enthalpies by 0.06 eV per atom and volumes by 1.7% on average. Its competing phases and elements may have used one too. Put on one zero, their energies agreed within 0.13 meV per atom in nine of ten, but about one magnetic run in fifty ended in another state."}, "notes": ["A learned potential took the relaxation's first steps, and DFT finished it. No distortion of lower symmetry was looked for, except any that an order of spins or orbitals brings, so the crystal may be unstable against one.", "The hull is built from a list of measured and predicted phases of these elements, in the same method. Most of those were relaxed by a learned potential and then loosely by DFT, which in a few left the potential's cell as it was.", "A label such as S1 counts that element's sites, in the structure's order.", "Our list of phases has no other structure of this formula, so none was compared.", "The gap in r²SCAN+rVV10 is typically 20 to 30% too narrow, by our tests."], "values": {"formation_energy_eV_per_atom": -1.19, "energy_above_hull_meV_per_atom": 30, "cohesive_energy_eV_per_atom": 4.53, "band_gap_eV": 2.76, "gap_is_direct": false, "least_direct_gap_eV": 2.78, "density_g_per_cm3": 3.42, "volume_Å3_per_atom": 25.41, "magnetic_order": "none", "dimensions_of_bonding": 3, "is_polar": false, "nearest_neighbours_Å": {"Si–S": 2.09, "Ge–S": 2.38, "Ba–S": 3.12}, "neighbours": {"Ba": "8 S at 3.12 to 3.39 Å", "Ge": "3 S (1 at 2.38 and 2 at 2.40 Å) [GeS₃ trigonal pyramid]", "Si": "4 S (1 at 2.09 and 3 at 2.14 Å) [SiS₄ tetrahedron, angles 103 to 118°]", "S1": "1 Si at 2.09 Å and 3 Ba (1 at 3.12 and 2 at 3.39 Å)", "S2": "1 Si at 2.14 Å, 1 Ge at 2.38 Å (Si–S–Ge 98°) and 1 Ba at 3.22 Å", "S3": "1 Si at 2.14 Å, 1 Ge at 2.40 Å (Si–S–Ge 105°) and 2 Ba at 3.26 and 3.27 Å"}, "shortest_distances_of_other_pairs_Å": {"Ge–Si": 3.41, "Ba–Ge": 3.55, "Ba–Si": 3.97}, "lowest_mixture_of_other_formulas": [{"formula": "BaSi2S5", "space_group": "Fd-3m", "share_of_atoms": 0.476, "formation_energy_eV_per_atom": -1.289, "structure_is_by_analogy": true}, {"formula": "BaGe2S5", "space_group": "Fd-3m", "share_of_atoms": 0.286, "formation_energy_eV_per_atom": -1.003, "structure_is_from": "the Materials Project"}, {"formula": "Ba2SiS4", "space_group": "P2_1/m", "share_of_atoms": 0.167, "formation_energy_eV_per_atom": -1.919, "structure_is_by_analogy": true}, {"formula": "Ge", "share_of_atoms": 0.071}], "energy_above_that_mixture_meV_per_atom": 30}, "structure": {"cell": {"a": 7.403, "b": 6.544, "c": 7.725, "beta": 108.06}, "sites": [["Ba", "2e", 0.012, 0.25, 0.2469], ["Ge", "2e", 0.4877, 0.25, 0.2362], ["Si", "2e", 0.309, 0.25, 0.7721], ["S", "2e", 0.072, 0.25, 0.8646], ["S", "2e", 0.585, 0.25, 0.9694], ["S", "4f", 0.2856, 0.5049, 0.5933]], "relaxed_in": "r²SCAN+rVV10", "before_relaxation": {"source": "a calculated one from the Alexandria database", "space_group": "P2_1/m", "cell": {"a": 7.609, "b": 6.611, "c": 7.959, "beta": 109.02}, "sites": [["Ba", "2e", 0.013, 0.25, 0.2467], ["Ge", "2e", 0.4915, 0.25, 0.2325], ["Si", "2e", 0.3054, 0.25, 0.7774], ["S", "2e", 0.079, 0.25, 0.8738], ["S", "2e", 0.5801, 0.25, 0.9694], ["S", "4f", 0.2783, 0.5036, 0.6011]]}}, "notes_on_the_results": {"notes": ["Through its 8 S, Ba shares a face with 1 Ge, edges with 4 Ba and 3 Si, and corners with 2 Ba, 2 Ge and 2 Si. Through its 3 S, Ge shares a face with 1 Ba, and corners with 2 Ba and 3 Si. Through its 4 S, Si shares edges with 3 Ba, and corners with 2 Ba and 3 Ge.", "The formation energy is relative to bcc Ba, diamond Ge, diamond Si and orthorhombic S₈.", "No moments survive from a start with parallel spins.", "The band gap is indirect, from Γ to a point near k = (0.28, 0, −0.28). At their nearest, the two edges' k-points lie 0.29 Å⁻¹ apart. The least direct gap lies at a point near k = (0.28, 0, −0.28). Here k is in the reciprocal axes of the conventional cell."]}, "run_times": {"relaxation_and_ground_state": ["The learned potential PET-MAD, first guess at the structure, which DFT may not use (14 atoms): 19 s on 4 vCPUs (AMD EPYC).", "r²SCAN+rVV10 single point (14 atoms, 24 k-points, spin-polarised): 23 s on 4 vCPUs (AMD EPYC).", "r²SCAN+rVV10 single point (14 atoms, 120 k-points): 10 s on 16 vCPUs (AMD EPYC).", "r²SCAN+rVV10 relaxation (14 atoms, 24 k-points, 8 steps): 13 s on 16 vCPUs (AMD EPYC).", "r²SCAN+rVV10 single point with band energies, 3 runs (14 atoms, 24 k-points): from 7 s (bands at 36 k-points) to 8 s (bands at 85 k-points) on 16 vCPUs (AMD EPYC), summing to 22 s.", "r²SCAN+rVV10 single point with band energies (14 atoms, 24 k-points, bands at 20 k-points): 17 s on 4 vCPUs (AMD EPYC).", "Together these used 16 vCPU-minutes."]}}